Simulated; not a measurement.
{"formula": "CaMoO4", "space_group": "I4_1/a", "property": "barrier to an ion's migration", "of": {"ion": "O", "charge": -2, "mechanism": "vacancy", "path": "the easiest"}, "method": {"name": "r²SCAN in a supercell, on paths from nudged elastic bands in the learned potential PET-MAD", "program": "The DFT code, with UPET 0.3.1 and ASE 3.30 for the paths", "known_error": "For doubly charged ions in crystals without moments we have compared only four barriers with measurements, which plain r²SCAN missed by 0.1 to 0.3 eV, three of them too low."}, "notes": ["The barrier is the least energy, above the lowest form of one isolated vacancy, at which the hops that were found join into an endless path. The energy to make the vacancy, its binding to other defects, and zero-point motion are left out.", "The supercell has 96 atoms and repeats every 10.5 Å, with the crystal's lattice held. The vacancy is made by removing O²⁻, against a uniform background charge, so no polaron goes with it.", "The potential's own values come from structures that the learned potential PET-MAD relaxed and DFT didn't. The potential was trained on r²SCAN, and has no notion of charge.", "Fixed settings of the search for hops, unless a run says otherwise: BFGS relaxes the defect's forms to 0.015 eV/Å or for 150 steps, whichever comes first. A band starts with 5 to 9 images between its ends, and has springs of 1 eV/Å² and the improved tangent. FIRE moves it to 0.3 eV/Å or for 25 steps, and then, with its top image climbing and looser limits for the others, to 0.04 eV/Å or for 80 steps. A band that passes a resting place is split there. A top image that hasn't settled is then moved on its own, by BFGS. A hop is given up if its ends relax to other places, if over 0.12 eV/Å is left on its top image, or if an atom jumps over 2.2 Å between images. In a larger cell BFGS relaxes each form and saddle to 0.01 eV/Å or for 110 steps, with a saddle kept from moving along its band. Any band still running 120 minutes into the search is stopped, and so is any relaxation at 180 minutes.", "Fixed settings of DFT's correction of a hop: it takes up to 10 quasi-Newton steps, which start from the potential's force constants and move no atom over 0.2 Å. They end once the next is predicted to change the energy by under 0.02 eV, or 0.06 after the last that is allowed, and that change is added. A saddle whose first forces reach 0.15 eV/Å (rms) is also tested by a step off it, if any step is left.", "The remaining notes are on the crystal's structure and ground state.", "In a wide-gap oxide of Ti, V, Nb, Ta, Mo or W, the gap in r²SCAN is typically 0 to 15% below the measured edge of absorption, by our tests."], "caution": "Some of these results are doubtful; see the notes after them.", "structure": {"origin_choice": 2, "cell": {"a": 5.226, "c": 11.382}, "sites": [["Ca", "4a", 0, 0.25, 0.125], ["Mo", "4b", 0, 0.25, 0.625], ["O", "16f", 0.1505, 0.0075, 0.7098]], "relaxed_in": "r²SCAN", "starting_structure": "a measured one from the Crystallography Open Database"}, "values": {"barrier_eV": 0.7, "path_crosses_the_crystal": "in all three directions", "hops_calculated_in_DFT": [{"between": "two O sites", "length_Å": 2.89, "saddle_above_the_lowest_form_eV": 0.67}, {"between": "two O sites", "length_Å": 2.86, "saddle_above_the_lowest_form_eV": 0.7}], "energy_above_the_lowest_form_eV": {"the form that turned up along a path": 0.0, "the plain vacancy": 0.65}, "neighbours_of_the_moving_ion": {"at_the_limiting_saddle": "1 Mo at 1.72 Å and 1 Ca at 2.57 Å", "nearest_other_atom_there": "O at 2.60 Å", "nearest_Mo_there_had_they_not_moved": "1.17 Å", "nearest_Mo_when_it_is_on_its_lattice_site": "1 at 1.78 Å"}, "by_the_learned_potential_alone": {"barrier_without_size_correction_eV": 0.65, "energies_along_the_limiting_hop_without_size_correction_eV": [0.37, 0.5, 0.65, 0.44, 0.0, 0.26, 0.52, 0.42, 0.38], "limiting_hop_bows_by_Å": 0.2}}, "ground_state": {"method": "r²SCAN", "program": "dft", "energy_above_hull_meV_per_atom": 0, "magnetic_order": "none"}, "notes_on_the_results": {"notes": ["As the potential relaxes it in this supercell, without DFT, the vacancy can rest in several forms. The lowest turned up only along one of the paths, and is on a single site. Another, which is 0.37 eV higher, is on a single site too, with the atoms round it relaxed differently.", "The barrier isn't corrected for the strain between the defect and its periodic copies, which is often worth 0.1 eV. The potential's correction, from a cell of 192 atoms (13.6 Å), wasn't applied, since the potential is too far from r²SCAN here. By a sum over point charges, the charge's interaction with its copies makes the barrier too high by about 0.7 eV divided by the static permittivity, which wasn't calculated.", "In the potential, and before any correction for the cell's size, the limiting hop has a resting place on the way, 0.65 eV below the saddle.", "On the potential's vacancy and saddle, r²SCAN found forces of 0.17 eV/Å (rms). Relaxing them in r²SCAN moved atoms by up to 0.08 Å. That took 1 step for the vacancy and 1 step for the saddle.", "In the supercell the potential has 0.65 eV for the saddle that limits its own easiest path, and on the same structures, with no atom moved, a second potential, PET-OMat, has 0.72 eV.", "The search follows a limited number of forms and hops, and can miss a lower path. Of 9 candidate hops, 5 were followed to a saddle.", "The remaining notes are on the crystal's structure and ground state.", "Learned potentials relaxed some other structures of this formula and put them higher, and DFT didn't calculate them, so one may still be lower."]}, "run_times": {"this_property": ["The learned potential PET-MAD, relaxations and nudged elastic bands for a vacancy's hops (95 atoms, at least 5 paths, minima and saddles relaxed again with 191 atoms): 8.4 min on 16 vCPUs (AMD EPYC).", "The learned potential PET-MAD, finite-difference Hessian to precondition DFT's steps, 4 runs (95 atoms): 1.7 to 3.1 min each on 4 vCPUs (AMD EPYC), summing to 11 min.", "r²SCAN single point, 12 runs (95 atoms, 1 k-point, charged cell): 28 to 38 s each on 4 vCPUs (AMD EPYC), summing to 6.4 min.", "Together these used 3.4 vCPU-hours."]}}